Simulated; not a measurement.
{"formula": "Ca2PdInO6", "space_group": "P2_1/c", "property": "band gap", "method": {"name": "HSE06, without phonons or spin–orbit coupling", "program": "dft", "known_error": "In our tests HSE06 and r²SCAN disagreed on which magnets are half-metals, as on Co₂MnSi and Co₂FeSi, and we have no test of one spin's gap against measurement."}, "notes": ["HSE06 exaggerates a metal's splitting of the spins, and can make a half-metal of one that really has no such gap, or no moments.", "The calculation keeps the crystal's symmetry, so it could miss a gap that needs orbitals or charges to order, or atoms to pair.", "Spin–orbit coupling, which is left out, can open a gap in a partly filled 4d or 5d shell.", "The remaining notes are on the crystal's structure and ground state.", "Without a U, r²SCAN can turn an insulating oxide or halide with moments into a metal.", "r²SCAN can give a metal moments that are too large, or that the real one lacks, and can choose the wrong order."], "values": {"band_gap_eV": 0.0, "gap_of_one_spin_eV": 2.95, "sizes_of_the_largest_moments_within_atomic_spheres_μB": {"Pd": 0.32, "O": 0.17}}, "structure": {"cell": {"a": 5.478, "b": 5.696, "c": 9.503, "beta": 124.74}, "sites": [["Ca", "4e", 0.2332, 0.0626, 0.7501], ["Pd", "2a", 0, 0, 0], ["In", "2d", 0.5, 0, 0.5], ["O", "4e", 0.1225, 0.2101, 0.4399], ["O", "4e", 0.2386, 0.6897, 0.4443], ["O", "4e", 0.3505, 0.0409, 0.2396]], "relaxed_in": "r²SCAN", "starting_structure": "a calculated one from the Alexandria database"}, "ground_state": {"method": "r²SCAN", "program": "dft", "energy_above_hull_meV_per_atom": 85, "band_gap_eV": 0.0, "magnetic_order": "ferromagnetic"}, "notes_on_the_results": {"notes": ["It is a half-metal in HSE06: the majority spin has a gap of 2.95 eV, with the Fermi level about 0.3 eV above the gap's lower edge.", "In r²SCAN it isn't a half-metal."]}, "run_times": {"this_property": ["HSE06 single point with band energies (20 atoms, 64 k-points, bands at 7 k-points, spin-polarised): 2.6 min on 16 vCPUs (AMD EPYC).", "PBEsol+U single point (20 atoms, 12 k-points, spin-polarised): 9 s on 4 vCPUs (AMD EPYC).", "HSE06 single point (20 atoms, 64 k-points, spin-polarised): 1.8 min on 16 vCPUs (AMD EPYC).", "Together these used 71 vCPU-minutes."]}}